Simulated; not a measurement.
{"formula": "Cu2InGaTe2Se2", "space_group": "C2", "property": "lattice thermal conductivity", "of": {"temperature_K": 600}, "method": {"name": "the phonons' Boltzmann equation with three-phonon, four-phonon and isotope scattering, and wave-like tunnelling between branches, on forces from r²SCAN+rVV10", "program": "The DFT code, phono3py 4.13 and FourPhonon 1.3, with our own scripts for the force constants", "known_error": "In our tests near 300 K, some in PBEsol, crystals that were too anharmonic for this method or had imaginary modes came out at 0.3 to 4 times the measured value."}, "notes": ["In and Ga are ordered here on sites with like surroundings, over which a real sample may mix them at random. The conductivity is the ordered model's. Scattering by disorder is left out, so the disordered alloy's may be several times lower, above all where it mixes unlike masses.", "An element's sites are numbered in the order in which the structure lists them.", "Wavevectors q are in the reciprocal axes of the conventional cell.", "The values leave out spin–orbit coupling.", "The remaining notes are on the crystal's structure and ground state.", "r²SCAN+rVV10 puts Cu's and Ag's filled d levels too high, so such a compound's gap is typically 0.6 to 1.1 eV too narrow, and can close.", "With spin–orbit coupling a gap in r²SCAN+rVV10 is usually too narrow, so it needn't be nearer the real one than the gap without."], "caution": "Some of these results are doubtful; see the notes after them.", "values": {"conductivity_W_per_m_K": null}, "structure": {"cell": {"a": 8.336, "b": 11.744, "c": 5.893, "beta": 134.89}, "sites": [["Cu", "2a", 0, 0, 0], ["Cu", "2b", 0, 0.2748, 0.5], ["In", "2a", 0, 0.5055, 0], ["Ga", "2b", 0, 0.769, 0.5], ["Te", "4c", 0.2236, 0.1433, 0.9858], ["Se", "4c", 0.2354, 0.8826, 0.4725]], "relaxed_in": "r²SCAN+rVV10", "starting_structure": "a calculated one from the Materials Project"}, "ground_state": {"method": "r²SCAN+rVV10", "program": "dft", "energy_above_hull_meV_per_atom": 34, "magnetic_order": "none"}, "notes_on_the_results": {"notes": ["The conductivity isn't settled, since in displacements as large as thermal motion's at 600 K the cubic forces are 31.5% of the harmonic ones, and we trust force constants of the lattice at rest only up to 30%. Its phonons' widths are on average 5.3% of their frequencies. The fitted force constants give no imaginary phonon.", "The solution itself came to 2.56 W/(m K), as a mean over directions. That and the figures below may be far off, and count as no values. In our tests, crystals that were too anharmonic mostly came out at 0.4 to 0.9 times their measured conductivities, but CuI at 4 times. The force constants were fitted to the forces in 178 randomly displaced supercells, with Born charges found by perturbation theory with r²SCAN.", "By direction, the solution came to 2.38 W/(m K) along a, 2.45 along b and 2.60 along c, and its principal values are 2.38, 2.45 and 2.84. The lowest lies 2° from a.", "The heat capacity is 1.60 MJ/(m³ K). In displacements as large as classical thermal motion's, the cubic forces are 31% of the harmonic ones. The strongest bonds set that figure, which says little of a loosely held atom. Over all the modes, most of which carry little heat, the phonons' widths are on average 5.3% of their frequencies, and would be 3.1% without four-phonon scattering. Four-phonon collisions make 24% of the scattering of those that carry the heat.", "Half of the heat is carried by phonons below 30 cm⁻¹, and nine tenths below 68, in a spectrum that reaches 228. Half is carried by free paths of over 55 nm, in modes that hold 0.59% of the heat capacity. Half is carried by phonons that are faster than 2.0 km/s, and half by those that live longer than 24 ps. These medians follow whichever modes still carry the heat, so more scattering can raise them.", "By frequency, in steps of 10 cm⁻¹ from zero, the shares of the heat are 8, 20, 22, 20, 13, 4, 4, 2 and 2%, with 5% above 90. By branch, counted from the lowest at each wavevector, the first 6 carry 33, 29, 22, 1, 2 and 2%, and the other 18 together 11%.", "These are the 8 modes with the largest shares of the heat on this mesh of 1,638 wavevectors, each with its number of equivalent wavevectors, its frequency, speed and lifetime, and their joint share: branch 3 at q = (0, 1/7, 0), ×2, 15 cm⁻¹, 3.7 km/s, 120 ps, 2.3%; branch 1 at q = (0, 1/7, 0), ×2, 9 cm⁻¹, 2.3 km/s, 270 ps, 2.1%; branch 3 at q = (0, 0, 1/13), ×2, 25 cm⁻¹, 4.0 km/s, 58 ps, 2.0%; branch 3 at q = (0, 1/7, 1/13), ×4, 32 cm⁻¹, 4.2 km/s, 32 ps, 1.9%; branch 3 at q = (1/9, 1/7, −1/13), ×4, 26 cm⁻¹, 4.1 km/s, 35 ps, 1.8%; branch 1 at q = (1/9, 0, −1/13), ×2, 8 cm⁻¹, 2.4 km/s, 170 ps, 1.6%; branch 2 at q = (0, 1/7, 0), ×2, 10 cm⁻¹, 2.3 km/s, 210 ps, 1.6%; branch 3 at q = (1/9, 1/7, 0), ×4, 30 cm⁻¹, 3.9 km/s, 32 ps, 1.6%. The modes nearest Γ also stand for the longer waves that the mesh misses, so their shares, and those of the lowest frequencies, depend on the mesh. The four-phonon rates are sampled at random, so the lifetime and share of a mode that is scattered mostly that way can be far off.", "It would be 33% higher without four-phonon scattering, the same with one isotope of each element, and the same by relaxation times, which treat every collision as resisting the flow. Tunnelling between modes gives 6% of it, or 0.15 W/(m K), which is left out of the shares of the heat above. Our own correction for the longest sound waves, which phono3py's mesh samples poorly, gives 12% of the conductivity. In grains of 100 nm, whose walls scatter every phonon, it is 1.58 W/(m K), or 62% as much. Of the heat in those grains, tunnelling aside, half is carried below 38 cm⁻¹ and nine tenths below 85, and the lowest three branches carry 74%. With the bulk crystal's tunnelling, the conductivity within such a grain is 1.59 W/(m K) along a, 1.46 along b and 1.66 along c. Tunnelling isn't calculated again for the mean values without four-phonon scattering, with one isotope of each element and in grains, but is held at 0.15 W/(m K).", "By the fitted force constants, the lowest optical mode at Γ is 54 cm⁻¹, moving the atoms mostly along a, with 39% of its kinetic energy on Cu (29% on Cu2), 24% on Se, 18% on Te and 13% on In; and the lowest mode of the waves that double the cell, at q = (0, 0, 1/2), is 39 cm⁻¹, with 46% of its kinetic energy on Te and 31% on In. Under 40 cm⁻¹ the fit can be off by tens of cm⁻¹, and can hide a weak instability.", "At 600 K its phonons are strongly damped. Heat then also shifts their frequencies, which is left out, and can change the value by a third or more.", "A separate calculation of its harmonic spectrum, by frozen waves, found no imaginary mode at its own wavevectors."]}, "run_times": {"this_property": ["Drawing of randomly displaced supercells: 1 s on 4 vCPUs (Intel Xeon).", "r²SCAN+rVV10 single point, 182 runs: from 18 s (24 atoms, 32 k-points) to 99 s (40 atoms, 60 k-points) on 16 vCPUs (AMD EPYC), summing to 1.8 h.", "r²SCAN DFPT permittivity and Born charges with their ground state (8 atoms, 200 k-points, further k-points of its own for the field's response): 14 s on one H100 GPU.", "phono3py and FourPhonon, phonon Boltzmann transport with three-phonon scattering and randomly sampled four-phonon processes, after a fit of force constants to given forces (8 atoms, 1,638 three-phonon q-points): 7.0 min on 16 vCPUs (AMD EPYC).", "Together these used 31 vCPU-hours and 14 s of an H100."]}}